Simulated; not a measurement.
{"formula": "FeNi9Pt2", "space_group": "P4/mmm", "property": "magnetic moments under pressure", "method": {"name": "r²SCAN, from cells of slightly less and more volume with the shape and atoms relaxed, at 0 K", "program": "dft", "known_error": "In our tests of r²SCAN on three strongly magnetic metals, the net moment's fall with pressure was within 12% of the measured one in two of them, but three times too small in YFe₂, and in 29 crystals whose d ln m/d ln V was 1 or more, another meta-GGA found no magnetic order in half, and typically differed by a factor of two in the rest."}, "notes": ["The values leave out spin–orbit coupling.", "The remaining notes are on the crystal's structure and ground state.", "r²SCAN puts the magnetic metals Cr, Fe and Co too low in energy beside many of their compounds, so one that has been made can seem unstable, most of all where that element is among its competing phases.", "r²SCAN can give a metal moments that are too large, or that the real one lacks, and can choose the wrong order."], "values": {"log_moment_slope_with_log_volume": 0.58, "hydrostatic_bulk_modulus_GPa": 221}, "structure": {"cell": {"a": 3.593, "c": 10.73}, "sites": [["Fe", "1a", 0, 0, 0], ["Ni", "1c", 0.5, 0.5, 0], ["Ni", "2e", 0, 0.5, 0.5], ["Ni", "2h", 0.5, 0.5, 0.3268], ["Ni", "4i", 0, 0.5, 0.1578], ["Pt", "2g", 0, 0, 0.3314]], "relaxed_in": "r²SCAN", "starting_structure": "a calculated one from the Alexandria database"}, "ground_state": {"method": "r²SCAN", "program": "dft", "energy_above_hull_meV_per_atom": 12, "magnetic_order": "ferromagnetic"}, "notes_on_the_results": {"notes": ["With 2% less and more volume (steps of 0.02 in ln V), and the shape and atoms relaxed, in the same magnetic order, the pressure changes by +4.64 and −4.20 GPa, which is a bulk modulus of 221 GPa. Each 1% of volume changes a by 0.33% and c by 0.34%.", "The integral of the spin density's size, which is 1.05 μB per atom, changes by −1.14% when squeezed and by +1.17% when stretched, so d ln m/d ln V is 0.58. The net moment changes by −0.088 and +0.093 μB per formula unit."]}, "run_times": {"this_property": ["r²SCAN relaxation in a fixed cell, 7 runs (12 atoms, 600 k-points, spin-polarised): from 24 s (1 step) to 65 s (4 steps) on 16 vCPUs (Intel Xeon), summing to 5.1 min."]}}